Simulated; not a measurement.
{"formula": "HgCd3Te4", "space_group": "P-43m", "property": "thermal expansion", "method": {"name": "the quasi-harmonic approximation to first order (Grüneisen's relation), by finite displacements in r²SCAN+rVV10", "program": "The DFT code for the forces and stresses, with our own scripts for the phonons and their sums", "known_error": "In our test of r²SCAN on 31 insulators without moments, mostly simple and all bonded in three dimensions, the mean coefficient near 300 K was typically 9% from the measured one, and nine in ten were within 20%."}, "notes": ["The phonons are frozen waves at 6 special wavevectors, in supercells of up to 32 atoms, with the crystal pulled and pushed by up to 0.8%.", "The modes and the stiffness are kept as at 0 K, so above 300 K a real crystal's coefficient usually rises further than these do.", "The full quasi-harmonic approximation, which lets the crystal soften as it swells and here, as a simplification, takes each frequency as a straight line in the strain, tends to overshoot in insulators.", "In our test, a finer set of wavevectors typically moved the Grüneisen parameter of a group of modes by under 0.1, but by up to 0.4, and its mean frequency by up to 6%.", "The listed modes are at the volume of 0 K, and their Grüneisen parameters are for pressure from all sides. A single mode's is less sure than a group's, above all at a low frequency.", "Left out are defects, melting and other changes of phase, and any anharmonicity beyond the modes' shift with strain.", "A mean coefficient is over the directions, and at one temperature unless a range is named. The bulk moduli are Reuss's bound. Those at 0 and 300 K are the static lattice's at those temperatures' volumes, so they have only the softening that comes from swelling. The modes are grouped by frequency, and their Grüneisen parameters are weighted by heat capacity. Those, the thermal pressures and any compliances are at the volume of 0 K with zero-point motion, and the mean coefficient is the thermal pressure over three times the modulus there.", "Wavevectors q are in the reciprocal axes of the conventional cell.", "The values leave out spin–orbit coupling.", "The remaining notes are on the crystal's structure and ground state.", "The ground state's two gaps alone don't show whether spin–orbit coupling has inverted the bands.", "Without spin–orbit coupling, a narrow gap in r²SCAN+rVV10 of a compound of Sb, Te, Hg or Tl can be too wide as well as too narrow.", "With spin–orbit coupling a gap in r²SCAN+rVV10 is usually too narrow, unless the bands are inverted, so it needn't be nearer the real one than the gap without."], "structure": {"cell": {"a": 6.519}, "sites": [["Hg", "1a", 0, 0, 0], ["Cd", "3c", 0, 0.5, 0.5], ["Te", "4e", 0.2506, 0.2506, 0.2506]], "relaxed_in": "r²SCAN+rVV10", "starting_structure": "an ordered model of a disordered alloy, made by putting other elements into a structure from the Materials Project or the Crystallography Open Database and relaxing it with the learned potential PET-OMat"}, "values": {"mean_linear_expansion_at_300_K_1e-6_per_K": 4.2, "mean_linear_expansion_by_temperature_1e-6_per_K": {"100 K": 2.0, "200 K": 3.8, "300 K": 4.2, "400 K": 4.4, "500 K": 4.4, "700 K": 4.5, "1000 K": 4.5, "1300 K": 4.5}, "mean_linear_expansion_from_300_to_1000_K_1e-6_per_K": 4.4, "fully_quasi_harmonic_expansion_at_300_K_1e-6_per_K": 4.4, "mean_gruneisen_parameter_at_300_K": 0.46, "mean_frequency_by_third_of_the_modes_cm-1": {"lowest": 32, "middle": 110, "highest": 148}, "gruneisen_parameter_by_third_of_the_modes": {"lowest": -1.8, "middle": 1.4, "highest": 1.8}, "part_of_mean_expansion_by_third_of_the_modes_1e-6_per_K": {"lowest": -5.8, "middle": 4.4, "highest": 5.5}, "thermal_pressure_at_300_K_MPa_per_K": 0.54, "zero_point_swelling_percent_of_volume": 0.26, "volume_at_300_K_Å3_per_atom": 34.79, "density_at_300_K_g_per_cm3": 6.25, "static_bulk_modulus_GPa": 43, "bulk_modulus_at_0_K_GPa": 42, "bulk_modulus_at_300_K_GPa": 42, "heat_capacity_at_constant_pressure_at_300_K_J_per_K_mol_atoms": 24.4, "specific_heat_at_300_K_J_per_g_K": 0.186, "calculated_wavevectors": [{"at": "q = (1/4, 0, 0)", "percent_of_zone": 6.2, "modes_as_cm-1_and_gruneisen_parameter": [[19, -1.3], [19, -1.3], [26, -2.9], [27, -3.5], [27, -3.5], [37, -2.4], [38, 1.2], [38, -2.4], [38, -2.4], [100, 1.4], [109, 1.5], [109, 1.5], [124, 1.6], [126, 1.5], [133, 1.8], [133, 1.8], [135, 1.6], [145, 2.0], [145, 2.0], [148, 2.0], [148, 2.0], [149, 1.6], [152, 2.0], [160, 1.4]]}, {"at": "q = (1/4, 1/4, 0)", "percent_of_zone": 25.0, "modes_as_cm-1_and_gruneisen_parameter": [[18, -1.6], [25, -1.1], [27, -3.4], [29, -1.9], [34, -1.6], [36, -2.2], [40, -1.9], [44, -1.2], [54, 1.0], [97, 1.4], [99, 1.3], [107, 1.4], [123, 1.9], [125, 1.6], [133, 1.7], [135, 1.7], [140, 1.7], [142, 1.9], [146, 1.9], [146, 2.0], [147, 2.0], [152, 1.8], [154, 1.9], [159, 1.5]]}, {"at": "q = (1/2, 1/4, 0)", "percent_of_zone": 12.5, "modes_as_cm-1_and_gruneisen_parameter": [[26, -1.5], [27, -1.7], [31, -1.0], [33, -1.5], [36, -1.7], [38, -1.2], [44, -1.1], [47, -0.9], [74, 1.1], [78, 1.3], [99, 1.3], [101, 1.3], [123, 1.8], [125, 1.8], [134, 1.6], [136, 1.8], [139, 1.9], [144, 1.9], [144, 1.9], [146, 2.0], [147, 2.0], [155, 1.8], [155, 1.6], [156, 1.7]]}, {"at": "q = (1/4, 1/4, 1/4)", "percent_of_zone": 25.0, "modes_as_cm-1_and_gruneisen_parameter": [[20, -2.4], [20, -2.4], [27, -3.1], [27, -3.1], [33, -2.9], [34, -0.9], [44, -1.1], [44, -1.1], [69, 1.0], [96, 1.3], [96, 1.3], [100, 1.2], [125, 1.9], [125, 1.9], [133, 1.5], [140, 1.7], [140, 1.7], [143, 1.9], [145, 2.0], [145, 2.0], [146, 2.0], [153, 1.9], [153, 1.9], [157, 1.5]]}, {"at": "q = (1/2, 1/4, 1/4)", "percent_of_zone": 25.0, "modes_as_cm-1_and_gruneisen_parameter": [[23, -2.8], [26, -1.8], [29, -2.5], [30, -0.9], [34, -2.1], [35, -1.3], [40, -1.0], [45, -0.9], [82, 1.0], [84, 1.1], [95, 1.2], [99, 1.2], [124, 1.9], [127, 1.9], [133, 1.6], [138, 1.8], [141, 1.9], [144, 1.8], [145, 2.0], [146, 2.0], [146, 2.0], [153, 1.5], [154, 1.7], [154, 1.9]]}, {"at": "q = (1/2, 1/2, 1/4)", "percent_of_zone": 6.2, "modes_as_cm-1_and_gruneisen_parameter": [[23, -2.8], [23, -2.8], [28, -1.3], [28, -2.9], [29, -2.6], [37, -1.3], [37, -1.3], [37, -1.3], [91, 1.0], [91, 1.0], [91, 1.0], [98, 0.9], [125, 1.9], [125, 1.9], [134, 1.7], [142, 1.7], [143, 1.8], [143, 1.8], [143, 1.9], [144, 2.0], [145, 2.0], [151, 1.8], [151, 1.8], [152, 1.8]]}]}, "ground_state": {"method": "r²SCAN+rVV10", "program": "dft", "energy_above_hull_meV_per_atom": 4, "magnetic_order": "none"}, "notes_on_the_results": {"notes": ["The wavevectors were chosen by the learned potentials PET-OMAD and PET-MAD, which give 3.2 and 5.7 × 10⁻⁶/K for the mean coefficient, on structures that the potentials relaxed and DFT didn't. In our tests such a set typically missed a denser one's mean coefficient by 1%, and one time in ten by 4%.", "Modes with a negative Grüneisen parameter, which stiffen as the crystal swells, take 5.8 × 10⁻⁶/K from the mean coefficient, which is 58% of what the rest adds. They lie at 30 cm⁻¹ on average, with 40% of their kinetic energy on Cd.", "In DFT the crystal has no imaginary mode at the wavevectors that were calculated for these numbers, near the volume that zero-point motion gives it. It is stable throughout the zone in the learned potentials PET-OMAD, PET-MAD and PET-OMat, on structures that the potentials relaxed and DFT didn't.", "A separate calculation of its harmonic spectrum, by frozen waves, found no imaginary mode at its own wavevectors."]}, "run_times": {"this_property": ["The learned potential PET-OMAD, relaxation, and quasi-harmonic phonons in supercells (8-atom unit cell): 50 s on 4 vCPUs (Intel Xeon).", "The learned potential PET-MAD, relaxation, and quasi-harmonic phonons in supercells (8-atom unit cell): 72 s on 4 vCPUs (Intel Xeon).", "The learned potential PET-OMat, relaxation, and quasi-harmonic phonons in supercells (8-atom unit cell): 47 s on 4 vCPUs (Intel Xeon).", "r²SCAN+rVV10 single point, 8 runs (8 atoms, 256 k-points): 9 to 11 s each on 4 vCPUs (AMD EPYC), summing to 80 s.", "r²SCAN+rVV10 single point, 68 runs (32 atoms): from 76 s (48 k-points) to 3.4 min (72 k-points) on 16 vCPUs (AMD EPYC), summing to 2.5 h.", "Together these used 41 vCPU-hours."]}}